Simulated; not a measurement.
{"step": "NHN* → NH* + N*", "face": "Ru(10-15)", "about": "Part of a network of reactions for the thermal atomic layer deposition of Ru on itself. The slab was cut from the crystal at rev-vdW-DF2's lattice (a = 2.711, c = 4.276 Å), and is 7.2 Å thick, with its lowest 50% of atoms held. It has narrow (0001) terraces, between steps of both close-packed sorts. In rev-vdW-DF2's tests of this slab with Cl, CO and an adatom, a finer k-mesh than the energies' moved an energy of adsorption by up to 0.01 eV (0.6%), a wider cell (where the site was the same) by 0.01 eV (0.6%), and more held layers by 0.13 eV (7.0%), where the percentages are of those energies' mean size.", "method": "Plane-wave PAW DFT in our DFT code. rev-vdW-DF2 made the structures and vibrations, from starts that learned potentials proposed, and r²SCAN+rVV10, optB88-vdW and RPBE are single points on those structures. optB88-vdW is close kin to rev-vdW-DF2, so their agreement shows little, and RPBE has no dispersion, so it binds large fragments too weakly. A star marks what is adsorbed. Each fragment is alone in its cell on a clean face, where a film that grows is crowded and rough. Energies are electronic, with no zero-point energy unless they say so. The slab is Ru80, with its lowest 40 atoms held, in a cell of 1.35 nm² by 22.5 Å, with a dipole correction. Its k-mesh is 2×2 shifted for structures and 3×3 for energies, which are extrapolated from a Gaussian smearing of 0.2 eV. Each energy had a search for lower electronic states. rev-vdW-DF2's also tested for a magnet, and the other methods have spin only where it found one. Wavenumbers are with the slab held still, so by the reduced mass the stretch of a bond to one of its atoms is too low, by up to about half where that atom is much the lighter. Reactants and products are each at their lowest found, and apart, from runs that aren't among those timed here. Atoms count as bonded within 1.22 times the sum of their covalent radii plus 0.1 Å, and hollows of different stacking aren't told apart.", "search": "The learned potential PET-MAD began 18 scans and 40 guesses with the bonds half made, and refined the lowest, which it also tried at 24 other places. Another learned potential climbed from 32 copies of the lowest tops. DFT tried 1 of the lowest paths, and a lower one may exist. Moves between sites and conformers are taken to be faster than the step. One calculator jumped between all these structures, which is the likely cause of any warning on its trajectory's energy.", "known_errors": ["Against 15 barriers of small molecules on Ru, Rh, Ir and NiAl, derived from measurements (three are those of functionals that match molecular beams, one of them RPBE), the mean absolute error was 0.41 eV (46% of the mean size) in rev-vdW-DF2, 0.50 (55%) in r²SCAN+rVV10, 0.35 (39%) in optB88-vdW and 0.16 (18%) in RPBE. On average rev-vdW-DF2 put the 7 from the gas 0.56 eV (77%) too low, the 5 splittings on the surface 0.29 eV (31%) too low and the 3 recombinations 0.28 eV (22%) too high. In rev-vdW-DF2, 29 differences between them of over 0.2 eV (0.87 on average) were 58% off, and 86% had the right sign. So rev-vdW-DF2 missed our pass mark (0.2 eV and 25%, with differences under 50% off and 85% right in sign). RPBE met it. Trends between faces are barely tested. No measured case had a halogen, a precursor or a large ligand, or was on Mo or a silicide.", "A random 162 steps were searched again on PET-MAD alone, about three times as hard and from another seed. In rev-vdW-DF2 its top was over 0.1 eV lower (about 14% of a typical barrier) in 24, and that much higher in 11. Only 10 of the lower ones were converged saddles that lead to the products, and those were at most 0.5 eV lower.", "As a test of the program alone, VASP made r²SCAN+rVV10 single points on the same structures for 1099 steps of smaller fragments without spin. Its barriers differed from our DFT code's by a mean 0.004 eV (0.6% of their mean size), and by at most 0.03."], "outcome": "The top is a saddle that was converged on DFT's forces, with a negative curvature along its mode. DFT relaxations from its two sides gave the structures before and after it. Those could stop at 0.05 eV/Å, so either may be a shelf and no true minimum.", "top_above_the_reactants_eV": {"rev-vdW-DF2": 0.3, "r²SCAN+rVV10": 0.33, "optB88-vdW": 0.29, "RPBE": 0.3, "range": "0.04 eV, 13% of their mean size (0.04 eV without RPBE)"}, "reaction_energy_eV": {"rev-vdW-DF2": -1.22, "r²SCAN+rVV10": -1.31, "optB88-vdW": -1.24, "RPBE": -1.35, "range": "0.13 eV, 10% of their mean size (0.09 eV without RPBE)", "signs": "agree"}, "rates": {"about": "By transition-state theory, at kT/h over the highest in free energy of the top and the two sides, with no tunnelling, diffusion or count of equivalent paths. Where two fragments meet, a constant is per site, and is to be multiplied by both coverages. The adsorbate's atoms vibrate harmonically on a rigid slab, with imaginary modes and those under 50 cm⁻¹ raised to that, which understates the entropy of what is loosely bound.", "°C": [200, 300, 400], "forward": {"rev-vdW-DF2_zero_point_change_to_the_top_eV": -0.06, "rev-vdW-DF2_prefactor_over_the_top_at_300_°C_per_s": "8.6e+12", "log10_rate_constant_per_s": {"rev-vdW-DF2": [10.3, 10.8, 11.2], "r²SCAN+rVV10": [10.0, 10.5, 10.9], "optB88-vdW": [10.4, 10.9, 11.2], "RPBE": [10.3, 10.8, 11.2], "range": [0.4, 0.4, 0.3], "range_without_RPBE": [0.4, 0.4, 0.3]}}, "backward": {"rev-vdW-DF2_zero_point_change_to_the_top_eV": -0.02, "rev-vdW-DF2_prefactor_over_the_top_at_300_°C_per_s": "7.2e+12", "log10_rate_constant_per_s": {"rev-vdW-DF2": [-3.2, -0.4, 1.6], "r²SCAN+rVV10": [-4.5, -1.4, 0.7], "optB88-vdW": [-3.3, -0.5, 1.5], "RPBE": [-4.5, -1.5, 0.7], "range": [1.3, 1.1, 0.9], "range_without_RPBE": [1.3, 1.0, 0.9]}}}, "in_rev-vdW-DF2": {"apart": {"NHN*": "N to 3 Ru; N to 2 Ru", "NH*": "N to 3 Ru", "N*": "N to 3 Ru"}, "along_the_path": {"before": {"eV_against_the_top_on_the_structures_mesh": -0.3, "parting_N1–N2_Å": 1.41, "bonded": "N to 3 Ru; N to 2 Ru"}, "top": {"eV_against_the_top_on_the_structures_mesh": 0.0, "parting_N1–N2_Å": 1.78, "bonded": "N to 3 Ru; N to 2 Ru"}, "after": {"eV_against_the_top_on_the_structures_mesh": -0.85, "parting_N1–N2_Å": 3.22, "bonded": "N to 3 Ru; N to 2 Ru"}}, "at_the_top": {"bonds_to_the_slab_Å": {"N1–Ru(s)": [1.98, 1.98, 1.98], "N2–Ru(s)": [2.01, 2.01]}, "own_bonds_Å": {"N1–N2": 1.78, "N2–H3": 1.03}, "bader_charge_e": -1.14, "bader_charges_e": {"N1": -0.73, "N2": -0.8, "H3": 0.4}, "work_function_eV": {"clean": 4.87, "with_it": 4.7}, "d_band_centre_of_the_bonded_atoms_when_clean_eV": -1.45, "largest_move_of_a_slab_atom_Å": 0.1, "wavenumbers_cm-1": "511i 360 397 468 499 540 687 858 3355", "structure_Å": "N1 0.00 0.00 -0.15; N2 1.44 0.15 0.89; H3 1.00 0.10 1.81; Ru(s) 0.22 1.45 -1.47; Ru(s) 0.53 -1.37 -1.47; Ru(s) -1.90 -0.20 -0.66; Ru(s) 2.46 1.59 -0.09; Ru(s) 2.75 -1.03 -0.09"}}, "run_times": ["a search for a fragment's poses with the learned potential PET-MAD (83 atoms): 170 s on 16 vCPUs (AMD EPYC).", "a search for a step's saddles with the learned potential PET-MAD (83 atoms): 623 s on 16 vCPUs (AMD EPYC).", "rev-vdW-DF2 search for a saddle and its ends in our DFT code, with the learned potential PET-MAD choosing the steps (83 atoms): 876 s on 16 vCPUs (AMD EPYC).", "rev-vdW-DF2 relaxation of a slab in our DFT code (80 atoms): 45 s on 16 vCPUs (AMD EPYC).", "rev-vdW-DF2 single point on a slab in our DFT code, with a search for lower electronic states, 3 runs (80 to 83 atoms): 29 to 442 s each on 16 vCPUs (AMD EPYC).", "r²SCAN+rVV10 single point on a slab in our DFT code, with a search for lower electronic states, 2 runs (80 to 83 atoms): 156 to 545 s each on 16 vCPUs (AMD EPYC, Intel Xeon).", "optB88-vdW single point on a slab in our DFT code, with a search for lower electronic states, 2 runs (80 to 83 atoms): 54 to 122 s each on 16 vCPUs (AMD EPYC, Intel Xeon).", "RPBE single point on a slab in our DFT code, with a search for lower electronic states, 2 runs (80 to 83 atoms): 37 to 136 s each on 16 vCPUs (AMD EPYC, Intel Xeon).", "searches for saddles and their ends with a learned potential, and not DFT (83 atoms): 30 s on one shared H100.", "rev-vdW-DF2 force constants of an adsorbate by finite differences in our DFT code (83 atoms): 509 s on 16 vCPUs (Intel Xeon)."]}